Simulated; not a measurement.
{"formula": "AgMgInF6", "space_group": "P4_2nm", "property": "dielectric response", "method": {"name": "r²SCAN perturbation theory, at 0 K", "program": "dft", "known_error": "In our tests against measurements, in r²SCAN, electronic permittivities under 5, in transition metals' compounds, were typically 10% off (4 crystals), and static ones under 20 were 4% off (85, mostly measured at room temperature)."}, "notes": ["The indices and the reflectance, at normal incidence, hold well below the gap and above the vibrations, and the polarisability is by Clausius and Mossotti's relation. A single permittivity is a mean over directions, and the single index and the reflectance follow from the mean electronic permittivity. The principal indices are listed lowest first, and the birefringence is their spread.", "Tensors have x along a and y in the plane of a and b, and a Born tensor is that of the atom at its site's listed position, with a row for each direction of the field. An element's sites are numbered in the structure's order.", "The listed frequencies are harmonic, at Γ and transverse, with each degenerate set given once. Stability away from Γ wasn't calculated.", "The static permittivity is for a cell that keeps its shape, so it leaves out any part from a piezoelectric strain.", "The remaining notes are on the crystal's structure and ground state.", "r²SCAN puts Cu's and Ag's filled d levels too high, so such a compound's gap is typically 1 to 2 eV too narrow, and can close."], "caution": "Some of these results are doubtful; see the notes after them.", "values": {"static_permittivity": 6.07, "electronic_permittivity": 2.34, "ionic_permittivity": 3.73, "refractive_index": 1.53, "principal_refractive_indices": [1.52, 1.52, 1.55], "birefringence": 0.031, "reflectance_below_the_gap": 0.044, "electronic_polarisability_Å3_per_formula_unit": 9.2, "static_permittivity_tensor": [[6.41, 0, 0], [0, 6.41, 0], [0, 0, 5.41]], "electronic_permittivity_tensor": [[2.31, 0, 0], [0, 2.31, 0], [0, 0, 2.4]], "born_charges_e": [{"site": "Ag", "mean": 1.32, "tensor": [[1.31, -0.14, 0], [-0.14, 1.31, 0], [0, 0, 1.34]]}, {"site": "Mg", "mean": 2.16, "tensor": [[2.12, -0.11, 0], [-0.11, 2.12, 0], [0, 0, 2.24]]}, {"site": "In", "mean": 3.15, "tensor": [[3.07, -0.13, 0], [-0.13, 3.07, 0], [0, 0, 3.3]]}, {"site": "F1", "mean": -1.1, "tensor": [[-1.04, -0.33, 0.15], [-0.33, -1.04, 0.15], [0.09, 0.09, -1.22]]}, {"site": "F2", "mean": -1.11, "tensor": [[-1.15, -0.44, 0.02], [-0.44, -1.15, 0.02], [-0.02, -0.02, -1.02]]}, {"site": "F3", "mean": -1.11, "tensor": [[-1.06, -0.34, -0.08], [-0.34, -1.06, -0.08], [-0.08, -0.08, -1.21]]}], "infrared_active_frequencies_cm-1": [36, 66, 96, 130, 153, 155, 185, 221, 240, 244, 261, 269, 326, 335, 337, 376, 377, 391, 460, 462, 471, 521], "permittivity_that_each_adds": [0.07, 0.01, 0.79, 0.04, 0.1, 0.15, 0.72, 0.04, 0.02, 0.48, 0.01, 0.06, 0.14, 0.13, 0.05, 0.22, 0.07, 0.12, 0.3, 0.19, 0.03, 0.01], "other_optical_frequencies_cm-1": [21, 66, 76, 102, 129, 142, 231, 251, 256, 272, 348, 395, 447, 488, 544], "highest_polar_longitudinal_frequency_cm-1": 549}, "structure": {"cell": {"a": 5.036, "c": 9.84}, "sites": [["Ag", "2a", 0, 0, 0], ["Mg", "2a", 0, 0, 0.3309], ["In", "2a", 0, 0, 0.6697], ["F", "4c", 0.1721, 0.1721, 0.4954], ["F", "4c", 0.2102, 0.2102, 0.1954], ["F", "4c", 0.2222, 0.2222, 0.8083]], "relaxed_in": "r²SCAN", "starting_structure": "a calculated one from the Alexandria database"}, "ground_state": {"method": "r²SCAN", "program": "dft", "energy_above_hull_meV_per_atom": 39, "magnetic_order": "none"}, "notes_on_the_results": {"notes": ["Of the 3.73 that the ions add to the mean permittivity, 0.79 comes from the vibration at 96 cm⁻¹ (kinetic energy 59% Ag and 32% F), 0.72 from that at 185 cm⁻¹ (67% F and 29% In) and 0.48 from that at 244 cm⁻¹ (68% F and 25% In). The polar vibrations' mean frequency, weighted by what each adds and taken over inverse squares, is 163 cm⁻¹. That leaves out those under 96 cm⁻¹, which together add only 0.08.", "The lowest optical vibration's kinetic energy is 100% F, and the highest one's 84% F and 12% Mg.", "The lowest vibration at Γ, at 21 cm⁻¹, is too near zero to tell whether the crystal would distort.", "The stiffness against its softest strain is too small, or too uncertain, to tell whether the structure is mechanically stable."]}, "run_times": {"this_property": ["r²SCAN DFPT Γ-point phonons, permittivity and Born charges with their ground state (18 atoms, 64 k-points, further k-points of its own for the field's response): 54 s on 16 vCPUs (AMD EPYC)."]}}